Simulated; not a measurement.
{"step": "CH2CHCHCH2O* → CH2CHCHCH2* + O*", "face": "Ru(0001)", "about": "Part of a network of reactions for the thermal atomic layer deposition of Ru on itself. The slab was cut from the crystal at rev-vdW-DF2's lattice (a = 2.711, c = 4.276 Å), and is 6.4 Å thick, with its lowest 50% of atoms held. In rev-vdW-DF2's tests of this slab with Cl, CO and an adatom, a finer k-mesh than the energies' moved an energy of adsorption by up to 0.01 eV (0.5%), a wider cell (where the site was the same) by 0.01 eV (0.6%), and more held layers by 0.07 eV (3.3%), where the percentages are of those energies' mean size.", "method": "Plane-wave PAW DFT in our DFT code. rev-vdW-DF2 made the structures and vibrations, from starts that learned potentials proposed, and r²SCAN+rVV10, optB88-vdW and RPBE are single points on those structures. optB88-vdW is close kin to rev-vdW-DF2, so their agreement shows little, and RPBE has no dispersion, so it binds large fragments too weakly. A star marks what is adsorbed. Each fragment is alone in its cell on a clean face, where a film that grows is crowded and rough. Energies are electronic, with no zero-point energy unless they say so. The slab is Ru64, with its lowest 32 atoms held, in a cell of 1.02 nm² by 22.5 Å, with a dipole correction. Its k-mesh is 2×2 shifted for structures and 3×3 shifted for energies, which are extrapolated from a Gaussian smearing of 0.2 eV. Each energy had a search for lower electronic states. rev-vdW-DF2's also tested for a magnet, and the other methods have spin only where it found one. Wavenumbers are with the slab held still, so by the reduced mass the stretch of a bond to one of its atoms is too low, by up to about half where that atom is much the lighter. Reactants and products are each at their lowest found, and apart, from runs that aren't among those timed here. Atoms count as bonded within 1.22 times the sum of their covalent radii plus 0.1 Å, and hollows of different stacking aren't told apart.", "search": "The learned potential PET-MAD began 18 scans and 40 guesses with the bonds half made, and refined the lowest, which it also tried at 24 other places. Another learned potential climbed from 32 copies of the lowest tops. DFT tried 4 of the lowest paths, and a lower one may exist. Moves between sites and conformers are taken to be faster than the step. One calculator jumped between all these structures, which is the likely cause of any warning on its trajectory's energy.", "known_errors": ["Against 15 barriers of small molecules on Ru, Rh, Ir and NiAl, derived from measurements (three are those of functionals that match molecular beams, one of them RPBE), the mean absolute error was 0.41 eV (46% of the mean size) in rev-vdW-DF2, 0.50 (55%) in r²SCAN+rVV10, 0.35 (39%) in optB88-vdW and 0.16 (18%) in RPBE. On average rev-vdW-DF2 put the 7 from the gas 0.56 eV (77%) too low, the 5 splittings on the surface 0.29 eV (31%) too low and the 3 recombinations 0.28 eV (22%) too high. In rev-vdW-DF2, 29 differences between them of over 0.2 eV (0.87 on average) were 58% off, and 86% had the right sign. So rev-vdW-DF2 missed our pass mark (0.2 eV and 25%, with differences under 50% off and 85% right in sign). RPBE met it. Trends between faces are barely tested. No measured case had a halogen, a precursor or a large ligand, or was on Mo or a silicide.", "A random 162 steps were searched again on PET-MAD alone, about three times as hard and from another seed. In rev-vdW-DF2 its top was over 0.1 eV lower (about 14% of a typical barrier) in 24, and that much higher in 11. Only 10 of the lower ones were converged saddles that lead to the products, and those were at most 0.5 eV lower.", "As a test of the program alone, VASP made r²SCAN+rVV10 single points on the same structures for 1099 steps of smaller fragments without spin. Its barriers differed from our DFT code's by a mean 0.004 eV (0.6% of their mean size), and by at most 0.03."], "outcome": "The top is a saddle that was converged on DFT's forces, with a negative curvature along its mode. DFT relaxations from its two sides gave the structures before and after it. Those could stop at 0.05 eV/Å, so either may be a shelf and no true minimum.", "top_above_the_reactants_eV": {"rev-vdW-DF2": 0.67, "r²SCAN+rVV10": 0.75, "optB88-vdW": 0.66, "RPBE": 0.7, "range": "0.09 eV, 13% of their mean size (0.09 eV without RPBE)"}, "reaction_energy_eV": {"rev-vdW-DF2": -1.0, "r²SCAN+rVV10": -1.16, "optB88-vdW": -0.89, "RPBE": -0.84, "range": "0.32 eV, 33% of their mean size (0.27 eV without RPBE)", "signs": "agree"}, "rates": {"about": "By transition-state theory, at kT/h over the highest in free energy of the top and the two sides, with no tunnelling, diffusion or count of equivalent paths. Where two fragments meet, a constant is per site, and is to be multiplied by both coverages. The adsorbate's atoms vibrate harmonically on a rigid slab, with imaginary modes and those under 50 cm⁻¹ raised to that, which understates the entropy of what is loosely bound.", "°C": [200, 300, 400], "forward": {"rev-vdW-DF2_zero_point_change_to_the_top_eV": -0.09, "rev-vdW-DF2_prefactor_over_the_top_at_300_°C_per_s": "1.5e+13", "log10_rate_constant_per_s": {"rev-vdW-DF2": [6.9, 8.1, 8.9], "r²SCAN+rVV10": [6.1, 7.4, 8.4], "optB88-vdW": [7.1, 8.2, 9.0], "RPBE": [6.6, 7.8, 8.7], "range": [1.0, 0.8, 0.6], "range_without_RPBE": [1.0, 0.8, 0.6]}}, "backward": {"rev-vdW-DF2_zero_point_change_to_the_top_eV": 0.03, "rev-vdW-DF2_prefactor_over_the_top_at_300_°C_per_s": "1.5e+13", "log10_rate_constant_per_s": {"rev-vdW-DF2": [-5.0, -1.8, 0.5], "r²SCAN+rVV10": [-7.4, -3.8, -1.2], "optB88-vdW": [-3.6, -0.6, 1.4], "RPBE": [-3.6, -0.7, 1.4], "range": [3.8, 3.2, 2.6], "range_without_RPBE": [3.8, 3.2, 2.6]}}}, "in_rev-vdW-DF2": {"apart": {"CH2CHCHCH2O*": "C to 1 Ru (×2); C to 2 Ru; O to 2 Ru", "CH2CHCHCH2*": "C to 1 Ru (×2); C to 3 Ru (×2)", "O*": "O to 3 Ru"}, "along_the_path": {"before": {"eV_against_the_top_on_the_structures_mesh": -0.62, "parting_C8–O11_Å": 1.44, "bonded": "C to 1 Ru (×3); O to 2 Ru"}, "top": {"eV_against_the_top_on_the_structures_mesh": 0.0, "parting_C8–O11_Å": 1.95, "bonded": "C to 1 Ru (×3); O to 3 Ru"}, "after": {"eV_against_the_top_on_the_structures_mesh": -1.58, "parting_C8–O11_Å": 3.42, "bonded": "C to 2 Ru (×2); C to 1 Ru (×2); O to 3 Ru"}}, "at_the_top": {"bonds_to_the_slab_Å": {"C1–Ru(s)": [2.17], "C4–Ru(s)": [2.44], "C6–Ru(s)": [2.26], "O11–Ru(s)": [2.04, 2.05, 2.24]}, "own_bonds_Å": {"C1–C4": 1.45, "C4–C6": 1.46, "C6–C8": 1.43}, "bader_charge_e": -0.89, "bader_charges_e": {"C1": -0.14, "C4": -0.14, "C6": -0.11, "C8": 0.11, "O11": -0.86}, "work_function_eV": {"clean": 5.3, "with_it": 4.42}, "d_band_centre_of_the_bonded_atoms_when_clean_eV": -1.46, "largest_move_of_a_slab_atom_Å": 0.06, "wavenumbers_cm-1": "441i 88 114 129 230 285 291 340 412 422 468 498 649 742 823 884 889 938 998 1037 1121 1146 1170 1238 1373 1410 1429 2721 2983 3021 3036 3063 3131", "structure_Å": "C1 0.00 0.00 2.20; H2 0.07 1.01 2.62; H3 -0.82 -0.59 2.62; C4 1.25 -0.69 2.01; H5 2.17 -0.06 2.12; C6 1.45 -2.11 2.29; H7 0.56 -2.68 2.59; C8 2.70 -2.62 2.76; H9 2.68 -3.50 3.40; H10 3.52 -1.92 2.94; O11 3.73 -3.55 1.40; Ru(s) -0.15 0.22 0.05; Ru(s) 1.22 -2.14 0.04; Ru(s) 2.52 -4.49 0.03; Ru(s) 5.27 -4.47 0.06; Ru(s) 3.95 -2.09 0.00"}}, "run_times": ["a search for a fragment's poses with the learned potential PET-MAD (75 atoms): 508 s on 16 vCPUs (AMD EPYC).", "a search for a step's saddles with the learned potential PET-MAD (75 atoms): 893 s on 16 vCPUs (AMD EPYC).", "rev-vdW-DF2 search for a saddle and its ends in our DFT code, with the learned potential PET-MAD choosing the steps, 2 runs (75 atoms): 355 to 845 s each on 16 vCPUs (AMD EPYC).", "rev-vdW-DF2 relaxation of a slab in our DFT code (64 atoms): 29 s on 16 vCPUs (AMD EPYC).", "rev-vdW-DF2 single point on a slab in our DFT code, with a search for lower electronic states, 3 runs (64 to 75 atoms): 16 to 310 s each on 16 vCPUs (AMD EPYC).", "r²SCAN+rVV10 single point on a slab in our DFT code, with a search for lower electronic states, 2 runs (64 to 75 atoms): 130 to 216 s each on 16 vCPUs (AMD EPYC).", "optB88-vdW single point on a slab in our DFT code, with a search for lower electronic states, 2 runs (64 to 75 atoms): 32 to 63 s each on 16 vCPUs (AMD EPYC).", "RPBE single point on a slab in our DFT code, with a search for lower electronic states, 2 runs (64 to 75 atoms): 24 to 51 s each on 16 vCPUs (AMD EPYC).", "searches for saddles and their ends with a learned potential, and not DFT (75 atoms): 7 s on one shared H100.", "rev-vdW-DF2 force constants of an adsorbate by finite differences in our DFT code, 2 runs (75 atoms): 611 to 667 s each on 16 vCPUs (AMD EPYC)."]}